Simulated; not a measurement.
{"formula": "Ca3Mg4Ga4", "space_group": "Immm", "property": "plasma frequency and Fermi velocity", "method": {"name": "r²SCAN", "program": "The DFT code and BoltzTraP2 26.3.1", "known_error": "In our tests on 28 metals, its plasma frequencies missed the measured ones by 13% in the median and were mostly too high, most of all in the magnets Fe and FeSn, at 1.7 and 2.6 times the measured."}, "notes": ["BoltzTraP2 interpolated the bands from 7069 irreducible k-points. The sums over the Fermi surface are at 300 K, without spin–orbit coupling. The plasma frequency is Drude's, unscreened. All electrons are taken to have one mean free path λ, which isn't calculated. Correlations that make electrons heavier are left out."], "structure": {"cell": {"a": 4.505, "b": 7.638, "c": 15.042}, "sites": [["Ca", "2a", 0, 0, 0], ["Ca", "4j", 0.5, 0, 0.3787], ["Mg", "8l", 0, 0.3059, 0.3276], ["Ga", "4h", 0, 0.1706, 0.5], ["Ga", "4i", 0, 0, 0.2198]], "relaxed_in": "r²SCAN", "starting_structure": "a calculated one from the Alexandria database"}, "values": {"plasma_frequency_eV": 3.86, "rms_fermi_velocity_1e5_m_per_s": 4.82, "resistivity_times_mean_free_path_1e-16_ohm_m2": 17.1, "lowest_plasma_frequency_eV": 3.41, "highest_plasma_frequency_eV": 4.22, "resistivity_times_mean_free_path_along_best_axis_1e-16_ohm_m2": 14.0, "resistivity_times_mean_free_path_along_worst_axis_1e-16_ohm_m2": 21.6}, "ground_state": {"method": "r²SCAN", "program": "dft", "energy_above_hull_meV_per_atom": 18, "magnetic_order": "none"}, "notes_on_the_results": {"notes": ["The plasma frequency is 4.22 eV along a, 3.90 along b and 3.41 along c, with a root mean square of 3.86. On their own k-mesh, these sums have 0.58 states per eV and atom at the Fermi level.", "The resistivity times λ is 14.0 × 10⁻¹⁶ Ω m² along a, 17.2 along b and 21.6 along c, with a harmonic mean of 17.1."]}, "run_times": {"this_property": ["r²SCAN single point with band energies, 13 runs (11 atoms, 192 k-points): from 8 s (bands at 60 k-points) to 88 s (bands at 2,428 k-points) on 16 vCPUs (AMD EPYC), summing to 8.4 min.", "BoltzTraP2, band interpolation and Boltzmann transport, 5 runs (11 atoms, 7 bands): from 3 s (60 irreducible k-points) to 40 s (2,428 irreducible k-points) on 4 vCPUs (AMD EPYC), summing to 61 s.", "BoltzTraP2, band interpolation and Boltzmann transport (11 atoms, 7 bands, 7,069 irreducible k-points): 2.6 min on 32 vCPUs (AMD EPYC).", "Together these used 3.7 vCPU-hours."]}}